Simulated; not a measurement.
{"formula": "Ba2BiO4", "space_group": "P1", "property": "self-trapping of a carrier as a small polaron", "of": {"carrier": "hole"}, "method": {"name": "r²SCAN supercell at one k-point, searched from several distortions in PBEsol, with the carrier's self-interaction avoided by taking its energy from an orbital of the distorted, neutral cell and its forces from a run with a twentieth of it, and corrected for the cell's size", "program": "VASP 6.6.1, with our DFT code for the permittivities, and pydefect 0.10.1 for the correction", "known_error": "In 34 cases in oxides and halides, of which only three were free holes, it agreed with measurement on whether a carrier traps itself."}, "notes": ["The values leave out spin–orbit coupling."], "caution": "Some of these results are doubtful; see the notes after them.", "structure": {"cell": {"a": 6.223, "b": 6.202, "c": 14.113, "alpha": 102.58, "beta": 102.72, "gamma": 90.15}, "sites": [["Ba", "1a", 0, 0, 0], ["Ba", "1a", 0.0765, 0.5949, 0.2049], ["Ba", "1a", 0.2571, 0.7192, 0.4988], ["Ba", "1a", 0.3608, 0.33, 0.7046], ["Ba", "1a", 0.4715, 0.4784, 0.9981], ["Ba", "1a", 0.6008, 0.0655, 0.2035], ["Ba", "1a", 0.7262, 0.2461, 0.4979], ["Ba", "1a", 0.8286, 0.8477, 0.7054], ["Bi", "1a", 0.1631, 0.1576, 0.3516], ["Bi", "1a", 0.413, 0.9102, 0.8515], ["Bi", "1a", 0.6667, 0.6575, 0.3515], ["Bi", "1a", 0.916, 0.408, 0.8518], ["O", "1a", 0.0535, 0.4441, 0.023], ["O", "1a", 0.0491, 0.0437, 0.1922], ["O", "1a", 0.1678, 0.1463, 0.8376], ["O", "1a", 0.1688, 0.6629, 0.84], ["O", "1a", 0.2688, 0.275, 0.5112], ["O", "1a", 0.3658, 0.8406, 0.6916], ["O", "1a", 0.3941, 0.3863, 0.3307], ["O", "1a", 0.4061, 0.9184, 0.3534], ["O", "1a", 0.4531, -0.003, 0.0111], ["O", "1a", 0.63, 0.6256, 0.1806], ["O", "1a", 0.6601, 0.1586, 0.8648], ["O", "1a", 0.6593, 0.6765, 0.8617], ["O", "1a", 0.7124, 0.6956, 0.5205], ["O", "1a", 0.7844, 0.2838, 0.683], ["O", "1a", 0.9218, 0.398, 0.3492], ["O", "1a", 0.9362, 0.9281, 0.3752]], "relaxed_in": "r²SCAN", "starting_structure": "a guess, made by putting other elements into another crystal's structure, and relaxing or resizing it with learned potentials"}, "values": {"trapping_energy_eV": null}, "ground_state": {"method": "r²SCAN", "program": "our DFT code", "energy_above_hull_meV_per_atom": 0, "magnetic_order": "none"}, "notes_on_the_results": {"notes": ["The supercell has 112 atoms, and its images lie 12.4 Å apart. In that cell, at one mean-value k-point, away from Γ, VASP relaxed one starting distortion with PBEsol. In r²SCAN, at that k-point, the undistorted cell's highest filled orbital is 69% on O and 27% on Bi, counting only what lies within spheres about the atoms. The hole's level is the energy of the highest filled orbital of the distorted, neutral cell.", "Self-trapping energy: not settled, since from one starting structure its level reached the other band edge, which a semilocal gap puts too near, and the method can't follow it there.", "The remaining notes are on the crystal's structure and ground state.", "In r²SCAN, a gap as narrow as this crystal's is often half the real one, or less."]}, "run_times": {"this_property": ["Our DFT code, r²SCAN single point (28 atoms, 24 k-points): 12 s on 16 vCPUs (AMD EPYC).", "Our DFT code, r²SCAN DFPT Γ-point phonons, permittivity and Born charges with their ground state (28 atoms, 50 k-points, 147-point k-mesh for the density and further k-points of its own for the field's response): 24 min on 16 vCPUs (AMD EPYC)."]}}